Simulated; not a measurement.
{"formula": "Ti3RuS6", "space_group": "R-3", "property": "relaxed structure and formation energy", "method": {"name": "r²SCAN", "program": "dft", "known_error": "On compounds other than oxides and halides in our tests, it missed measured formation enthalpies by 0.06 eV per atom and volumes by 1.6% on average. Its competing phases and elements may have used one too. Put on one zero, their energies agreed within 0.13 meV per atom in nine of ten, but about one magnetic run in fifty ended in another state."}, "notes": ["A learned potential took the relaxation's first steps, and DFT finished it. No distortion of lower symmetry was looked for, except any that an order of spins or orbitals brings, so the crystal may be unstable against one.", "The hull is built from a list of measured and predicted phases of these elements, in the same method. Most of those were relaxed by a learned potential and then loosely by DFT, which in a few left the potential's cell as it was.", "In our tests the cohesive energies of 22 transition metals missed by 0.4 eV per atom on average, and a compound carries its elements' errors in proportion.", "The states at the Fermi level are averaged over about 0.1 eV.", "A label such as Ti1 counts that element's sites, in the structure's order.", "Our list of phases has no other structure of this formula, so none was compared."], "structure": {"cell": {"a": 5.887, "c": 17.064}, "sites": [["Ti", "3a", 0, 0, 0], ["Ti", "6c", 0, 0, 0.3296], ["Ru", "3b", 0, 0, 0.5], ["S", "18f", 0.0024, 0.3388, 0.2485]], "relaxed_in": "r²SCAN", "before_relaxation": {"source": "a calculated one from the Alexandria database", "space_group": "R-3", "cell": {"a": 5.87, "c": 17.216}, "sites": [["Ti", "3a", 0, 0, 0], ["Ti", "6c", 0, 0, 0.3302], ["Ru", "3b", 0, 0, 0.5], ["S", "18f", 0.0014, 0.3372, 0.2481]]}}, "values": {"formation_energy_eV_per_atom": -1.392, "energy_above_hull_meV_per_atom": 0, "cohesive_energy_eV_per_atom": 5.2, "band_gap_eV": 0.0, "states_at_fermi_level_per_eV_per_atom": 0.52, "unenhanced_sommerfeld_coefficient_mJ_per_K2_per_mol_of_atoms": 1.23, "density_g_per_cm3": 4.25, "volume_Å3_per_atom": 17.07, "magnetic_order": "none", "dimensions_of_bonding": 3, "is_polar": false, "nearest_neighbours_Å": {"Ru–S": 2.39, "Ti–S": 2.42}, "neighbours": {"Ti1": "6 S at 2.44 Å [TiS₆ octahedron]", "Ti2": "6 S (3 at 2.42 and 3 at 2.46 Å) and 1 Ru at 2.91 Å [TiS₆ octahedron]", "Ru": "6 S at 2.39 Å and 2 Ti at 2.91 Å [RuS₆ octahedron]", "S": "1 Ru at 2.39 Å and 3 Ti (1 at 2.42, 1 at 2.44 and 1 at 2.46 Å)"}, "shortest_distances_of_other_pairs_Å": {"Ti–Ti": 3.4}, "lowest_mixture_of_other_formulas": [{"formula": "Ti2S3", "space_group": "Cc", "share_of_atoms": 0.75, "formation_energy_eV_per_atom": -1.641, "structure_is_by_analogy": true}, {"formula": "RuS2", "space_group": "Pa-3", "share_of_atoms": 0.225, "formation_energy_eV_per_atom": -0.703, "structure_is_from": "the Materials Project"}, {"formula": "Ru", "share_of_atoms": 0.025}], "energy_above_that_mixture_meV_per_atom": -3}, "notes_on_the_results": {"notes": ["Through its 6 S, Ti1 shares edges with 6 Ti, and corners with 6 Ru. Through its 6 S, Ti2 shares a face with 1 Ru, edges with 6 Ti, and corners with 3 Ru. Through its 6 S, Ru shares faces with 2 Ti, and corners with 12 Ti.", "The formation energy is relative to ω-Ti (lower in r²SCAN than its usual form), hcp Ru and orthorhombic S₈.", "The relaxed crystal is itself among the listed phases, one from Alexandria.", "No lower state came from starting with parallel or opposed spins."]}, "run_times": {"relaxation_and_ground_state": ["The learned potential PET-MAD, first guess at the structure, which DFT may not use (10 atoms): 26 s on 4 vCPUs (AMD EPYC).", "r²SCAN single point, 3 runs (10 atoms): from 12 s (320 k-points, light settings) to 21 s (392 k-points, light settings) on 4 vCPUs (AMD EPYC), summing to 47 s.", "r²SCAN single point, 9 runs: from 8 s (10 atoms, 320 k-points, spin-polarised, light settings) to 25 s (20 atoms, 196 k-points, spin-polarised, light settings) on 16 vCPUs (AMD EPYC), summing to 2.0 min.", "r²SCAN relaxation (10 atoms, 245 k-points, 6 steps): 14 s on 16 vCPUs (AMD EPYC).", "r²SCAN single point with band energies (10 atoms, 320 k-points, bands at 246 k-points): 11 s on 16 vCPUs (AMD EPYC).", "Together these used 44 vCPU-minutes."]}}